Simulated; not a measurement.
{"formula": "Sr3Sc2O6", "space_group": "I4/mmm", "property": "point defect", "of": {"defect": "La on Sr's site", "site": ["Sr", "2a", 0, 0, 0]}, "method": {"name": "r²SCAN supercell at one k-point, searched from several starting structures in PBEsol, corrected for its size, and set against HSE06's band edges", "program": "VASP 6.6.1, with our DFT code for the band edges and the permittivity, and pydefect 0.10.1 for the correction"}, "notes": ["The remaining notes are on the crystal's structure and ground state.", "The gap in r²SCAN is typically 20 to 30% too narrow, by our tests."], "caution": "Some of these results are doubtful; see the notes after them.", "values": {"host_band_gap_eV": 4.04, "stable_charges": [1, 0], "further_charges_may_be_stable": true, "transition_levels": [{"charges": "+1/0", "above_valence_band_eV": null, "below_conduction_band_eV": null}], "formation_energy_with_fermi_level_at_valence_band_top_eV": {"+1": -3.8, "0": null}, "formation_energy_with_fermi_level_in_mid_gap_eV": -1.78, "growth_for_these_energies": {"favours_the_defect": "most", "chemical_potentials_from_elements_at_0_K_eV": {"La": -0.45, "Sr": 0.0}, "in_equilibrium_with": ["the phases into which the crystal would decompose, in its place", "elemental Sr", "solid SrO from the Materials Project", "solid SrSc₂O₄ from the Materials Project", "solid LaScO₃ from the Materials Project"]}}, "structure": {"cell": {"a": 4.056, "c": 20.066}, "sites": [["Sr", "2a", 0, 0, 0], ["Sr", "4e", 0, 0, 0.1811], ["Sc", "4e", 0, 0, 0.3986], ["O", "4e", 0, 0, 0.3013], ["O", "8g", 0, 0.5, 0.0826]], "relaxed_in": "r²SCAN", "starting_structure": "a calculated one, made by putting other elements into a structure from the Materials Project or the Crystallography Open Database and relaxing it with the learned potential PET-OMat"}, "ground_state": {"method": "r²SCAN", "program": "our DFT code", "energy_above_hull_meV_per_atom": 35, "magnetic_order": "none"}, "notes_on_the_results": {"notes": ["Charges from +1 to −1 were calculated, in a supercell of 99 atoms whose images lie 12.2 Å apart. There, at one mean-value k-point, away from Γ, VASP relaxed ten defect structures with PBEsol, and then, with r²SCAN, the best at each charge that the defect held. A relaxation stops, often at its first step in the second functional, once it is predicted to gain under 4 meV more in the first or 8 meV in the second, and that gain is counted. One that runs out of steps may have up to 50 meV left. The size correction (after Kumagai and Oba) uses a static permittivity of 14 to 30 by axis. Of two sites it is on the one that is lowest at a charge of +1, by 0.36 eV in PBEsol. Its other charges were started only there, and on another site its levels may differ.", "Aligned by the mean electrostatic potential, HSE06's valence-band top lies 0.74 eV below r²SCAN's, and its conduction-band bottom 0.31 eV above r²SCAN's, whose gap is 3.00 eV with the supercell's settings. Unless it is said below, a deep level stays put while those edges move, so its depth changes by that edge's shift.", "The level (+1/0) isn't settled: at a charge of 0, the search for a trapped electron found only one that has at most a quarter of its orbital on any one atom, and whose depth this method can't give. Such a carrier can still be a small polaron that one atom shares with its neighbours. By r²SCAN or r²SCAN+rVV10, with the self-interaction taken out, most that we examined had over two thirds of their orbital on seven atoms. It isn't known whether the defect can turn negative.", "At a charge of +1, it has 8 O at 2.53 Å, where Sr had 8 O at 2.62 Å.", "These energies put the crystal 35 meV per atom above its competing phases of other formulas, so it is taken as level with them, which narrows the chemical potentials' range or fixes them.", "Where La has a partly filled d or f shell, its levels are less sure, since r²SCAN misplaces such a shell. At a charge of −1 the extra electrons spread widely from each of the search's usual starting structures that settled in PBEsol, whose conduction band lies too low. So three distorted starting structures were relaxed again at a k-point where that band lies 0.34 eV higher. None gave a settled structure with those electrons localised in the gap. A DX centre isn't ruled out.", "These further numbers aren't settled. A state at a charge of 0 isn't counted, since a carrier might trap itself more deeply. If it is counted, then by r²SCAN's own states, at +1, 0 and −1, (+1/0) lies 0.03 eV below the conduction-band bottom. A carrier in a wide orbital is counted from its band edge there, and moves with it from r²SCAN to HSE06. The energy of an electron in a wide orbital depends on the cell. At its one k-point, the perfect crystal's lowest empty level lies 0.16 eV above the conduction-band bottom. At a charge of 0 the search for a trapped electron found one that is bound by 0.45 eV, but only 16% of it lies on its leading atom. The distortion that traps the electron costs 0.61 eV, so that its light would peak at 2.99 eV.", "These numbers aren't settled, and are only for information. With the Fermi level at the valence-band top, the formation energy came out at 0.21 eV or less at a charge of 0. A bound isn't a run's energy, but that of the next charge with a weakly bound carrier added.", "With the Fermi level at the valence-band top, the formation energy is 4.37 eV at a charge of −1. By these runs that charge is never stable, and in a larger cell the defect may not keep it.", "O₂ is taken as no richer than at 1000 K and 1 bar, and all else is at 0 K. With the Fermi level less than 3.80 eV above the valence-band top its energy is below zero, so it would form until it had pushed the Fermi level back.", "Only the nearest neighbours are listed, so longer bonds may be left out. HSE06 often makes so wide a gap too narrow, by a few tenths of an eV or, in the widest, by over 2 eV, so levels may lie further from one edge or both than is given, and one just inside the true gap may be missed. The edges' error also passes into the formation energies of charged states, and of those with a shallow or localised carrier."], "on_the_method": {"known_error": "Twenty donors' levels were 0.15 eV from measured ones on average, but the seven deeper than 0.1 eV were 0.4 off and the worst 1.4; formation energies were 0.5 eV off for Schottky and Frenkel pairs, nearly all in halides, and a like calculation of neutral oxygen vacancies was 0.8 eV off."}}, "run_times": {"this_property": ["Our DFT code, r²SCAN single point (11 atoms, 64 k-points): 7 s on 4 vCPUs (AMD EPYC).", "Our DFT code, HSE06 single point with band energies (11 atoms, 49 k-points, bands at 2 k-points): 30 s on 16 vCPUs (AMD EPYC).", "Our DFT code, r²SCAN single point with band energies (11 atoms, 147 k-points, bands at 4 k-points): 10 s on 4 vCPUs (AMD EPYC).", "Our DFT code, r²SCAN DFPT Γ-point phonons, permittivity and Born charges with their ground state (11 atoms, 64 k-points, further k-points of its own for the field's response): 15 s on 16 vCPUs (AMD EPYC).", "pydefect, finite-size charge corrections, 15 runs: 2 to 4 s each on 4 vCPUs, summing to 41 s.", "Its runs, timed or not, include those on the perfect crystal, and any on an element, but not those behind its hull of competing phases."]}}